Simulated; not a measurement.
{"fragment": "cyclo[C(CHCH)CHCHCHCH]", "formula": "C7H6", "face": "NiSi(010)", "about": "Part of a network of reactions for the thermal atomic layer deposition of NiSi on itself. The slab was cut from the crystal at rev-vdW-DF2's lattice (a = 5.156, b = 3.364, c = 5.600 Å), and is 6.7 Å thick, with its lowest 40% of atoms held and Ni and Si outermost. In rev-vdW-DF2 its surface energy is 16% above that of the lowest face that was tried, (111), at chemical potentials midway between those of the film's equilibria with its two neighbouring solids. In rev-vdW-DF2's tests of this slab with Cl, CO and an adatom, a finer k-mesh than the energies' moved an energy of adsorption by up to 0.01 eV (0.9%), a wider cell (where the site was the same) by 0.05 eV (3.9%), and more held layers by 0.03 eV (2.3%), where the percentages are of those energies' mean size. Large adsorbates in the wide cell also shift the top atoms sideways, by up to 0.5 Å, which those tests don't cover. ", "method": "Plane-wave PAW DFT. rev-vdW-DF2 made the structures and vibrations, from starts that learned potentials proposed, and r²SCAN+rVV10, optB88-vdW and RPBE are single points on those structures. optB88-vdW is close kin to rev-vdW-DF2, so their agreement shows little, and RPBE has no dispersion, so it binds large fragments too weakly. A star marks what is adsorbed. Each fragment is alone in its cell on a clean face, where a film that grows is crowded and rough. Energies are electronic, with no zero-point energy unless they say so. The slab is Ni40Si40, with its lowest 32 atoms held, in a cell of 1.16 nm² by 22.5 Å, with a dipole correction. Its k-mesh is 2×2 shifted for structures and 3×3 shifted for energies, which are extrapolated from a Gaussian smearing of 0.2 eV. Each energy had a search for lower electronic states. rev-vdW-DF2's also tested for a magnet, and the other methods have spin only where it found one. Free molecules and solids were relaxed in rev-vdW-DF2 too, in cells and meshes of their own, and each method has one cutoff for them and the slab. Atoms count as bonded within 1.22 times the sum of their covalent radii plus 0.1 Å, and hollows of different stacking aren't told apart. Wavenumbers are with the slab held still, so by the reduced mass the stretch of a bond to one of its atoms is too low, by up to about half where that atom is much the lighter.", "search": "The learned potential PET-MAD relaxed 112 starts, which were made by docking it at random sites. It then tried 96 changes to the lowest. Another learned potential relaxed 144 more starts. DFT relaxed 5 of the proposed structures.", "known_errors": ["Against 9 binding energies of H, O and small molecules on Ru, Rh and Ir, derived from measurements, the mean absolute error was 0.33 eV (29% of the mean size) in rev-vdW-DF2, 0.49 (43%) in r²SCAN+rVV10, 0.33 (29%) in optB88-vdW and 0.29 (25%) in RPBE. In rev-vdW-DF2, all of them were too strong. RPBE's error is mostly that of NH₃ and two alkanes, which it binds too weakly or not at all. In rev-vdW-DF2, 7 differences between them of over 0.2 eV (0.61 on average) were 25% off, and 100% had the right sign. So rev-vdW-DF2 missed our pass mark (0.2 eV and 25%, with differences under 50% off and 85% right in sign). Trends between faces are barely tested. No measured case had a halogen, a precursor or a large ligand, or was on Mo or a compound.", "A random 75 early fragments were searched again, about three times as hard and from another seed. In rev-vdW-DF2 that found a state over 0.1 eV lower (3% of a mean formation energy) in 6 of them, by at most 0.8 eV. The larger ones among them had had about 50 to 65 starts on PET-MAD, where later ones have 112."], "first_starts_that_became_something_else_on_PET-MAD": {"[CH]1[CH][CH][C]2([CH]1)[CH][CH]2*": 1}, "formation_energy_eV": {"reaction": "7 CH4(g) → cyclo[C(CHCH)CHCHCHCH]* + 11 H2(g)", "rev-vdW-DF2": 6.59, "r²SCAN+rVV10": 7.21, "optB88-vdW": 6.69, "RPBE": 9.02, "range": "2.43 eV, 33% of their mean size (0.62 eV without RPBE)", "signs": "agree"}, "in_rev-vdW-DF2": {"bonded": "C to 1 Ni and 1 Si; C to 1 Ni (×3); C to 1 Si (×3)", "bonds_to_the_slab_Å": {"C1–Si(s)": [1.87], "C1–Ni(s)": [2.23], "C3–Ni(s)": [2.13], "C5–Ni(s)": [2.31], "C6–Si(s)": [2.04], "C8–Si(s)": [1.91], "C10–Si(s)": [1.98], "C12–Ni(s)": [2.11]}, "own_bonds_Å": {"C1–C3": 1.4, "C3–C5": 1.46, "C5–C6": 1.5, "C6–C8": 1.56, "C8–C10": 1.56, "C5–C12": 1.4, "C10–C12": 1.51}, "bader_charge_e": -2.47, "bader_charges_e": {"C1": -0.77, "C3": -0.1, "C5": -0.07, "C6": -0.49, "C8": -0.6, "C10": -0.53, "C12": -0.12}, "work_function_eV": {"clean": 5.01, "with_it": 4.24}, "d_band_centre_of_the_bonded_atoms_when_clean_eV": -1.77, "largest_move_of_a_slab_atom_Å": 0.29, "poses_and_their_eV_above_it_on_the_structures_mesh": [["C to 1 Ni and 1 Si; C to 1 Ni (×3); C to 1 Si (×3)", 0.0], ["C to 2 Si; C to 1 Ni (×5); C to 1 Si", 0.17], ["C to 1 Si (×3); C to 1 Ni (×2)", 0.23], ["C to 1 Si (×3); C to 1 Ni (×3)", 0.23], ["C to 1 Ni and 1 Si; C to 1 Ni (×2); C to 1 Si (×2)", 0.37]], "structure_Å": "C1 0.00 0.00 1.57; H2 -0.85 0.55 1.99; C3 1.28 0.30 2.05; H4 1.40 1.13 2.76; C5 2.47 -0.51 1.82; C6 3.83 0.14 1.73; H7 4.02 0.77 2.62; C8 4.82 -1.06 1.64; H9 5.59 -0.99 2.42; C10 4.00 -2.38 1.81; H11 4.35 -3.00 2.66; C12 2.57 -1.91 1.92; H13 1.78 -2.52 2.35; Si(s) -0.11 -0.95 -0.04; Ni(s) 1.32 0.86 -0.01; Ni(s) 2.05 -1.71 -0.12; Si(s) 3.59 1.45 0.18; Si(s) 5.72 -0.88 -0.03; Si(s) 3.67 -3.32 0.10"}, "run_times": ["a search for a fragment's poses with the learned potential PET-MAD (93 atoms): 928 s on 16 vCPUs (Intel Xeon).", "relaxations with a learned potential, and not DFT (93 atoms): 15 s on one shared H100.", "rev-vdW-DF2 relaxation of a slab, 6 runs (80 to 93 atoms): 40 to 242 s each on 16 vCPUs (AMD EPYC, Intel Xeon).", "rev-vdW-DF2 single point on a slab, with a search for lower electronic states, 3 runs (80 to 93 atoms): 25 to 527 s each on 16 vCPUs (AMD EPYC, Intel Xeon).", "r²SCAN+rVV10 single point on a slab, with a search for lower electronic states, 2 runs (80 to 93 atoms): 100 to 243 s each on 16 vCPUs (AMD EPYC, Intel Xeon).", "optB88-vdW single point on a slab, with a search for lower electronic states, 2 runs (80 to 93 atoms): 48 to 69 s each on 16 vCPUs (AMD EPYC, Intel Xeon).", "RPBE single point on a slab, with a search for lower electronic states, 2 runs (80 to 93 atoms): 28 to 36 s each on 16 vCPUs (AMD EPYC).", "rev-vdW-DF2 force constants of an adsorbate by finite differences in the DFT code, 3 runs (93 atoms): 398 to 573 s each on 16 vCPUs (AMD EPYC, Intel Xeon)."]}